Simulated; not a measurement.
{"formula": "LiAm3TaO6", "space_group": "R-3c", "property": "altermagnetism and spin splitting", "method": {"name": "r²SCAN", "program": "dft", "known_error": "Its classing of a given order agreed with a second analysis for all 137 antiferromagnets in our tests, so it is as sure as the calculated order and structure."}, "notes": ["These values belong to the calculated collinear order, which may well not be the real one, and another order would have others.", "The values leave out spin–orbit coupling.", "The remaining notes are on the crystal's structure and ground state.", "Nearly all the compounds of Am from which the hull is built are copies of like elements' compounds, so a missing competing phase is likelier than usual.", "A partly filled 5f shell has several states in r²SCAN, and a calculation can end in one that is up to 0.1 eV per atom above the lowest, with another gap and another ranking of the magnetic orders. In our tests against measurement, r²SCAN bound trivalent americium too weakly, by about 0.8 eV for each Am atom, and tetravalent by 0.4. So it can make americium divalent where it really isn't.", "The moments on americium are the spins alone, without the orbital moment. In trivalent americium, the usual kind, the orbital moment cancels the spin, so americium may really have no moment.", "r²SCAN puts the filled 5f levels of americium too high and the empty ones too low, so the real gap may be much wider than r²SCAN's, as it was by 1.5 to 2 eV in our tests of three dioxides.", "The ground state's two gaps alone don't show whether spin–orbit coupling has inverted the bands.", "With spin–orbit coupling a gap in r²SCAN is usually too narrow, unless the bands are inverted, so it needn't be nearer the real one than the gap without.", "r²SCAN can choose the wrong magnetic order, or give one to a crystal that really has none."], "caution": "The crystal's structure or ground state is in some doubt; see the notes after the results.", "values": {"is_altermagnet": false, "largest_spin_moment_within_a_sphere_μB": 5.96, "best_other_order_less_best_altermagnet_meV_per_magnetic_atom": -12}, "structure": {"cell": {"a": 9.666, "c": 11.196}, "sites": [["Li", "6a", 0, 0, 0.25], ["Am", "18e", 0.3512, 0, 0.25], ["Ta", "6b", 0, 0, 0], ["O", "36f", 0.021, 0.177, 0.3933]], "relaxed_in": "r²SCAN", "starting_structure": "a guess, made by putting other elements into another crystal's structure, with its cell estimated from like compounds, by learned potentials and a fit to DFT's volumes"}, "ground_state": {"method": "r²SCAN", "program": "dft", "energy_above_hull_meV_per_atom": 20, "magnetic_order": "antiferromagnetic"}, "notes_on_the_results": {"notes": ["In the calculated order, spins are opposed in 1/3 of the Am–Am pairs at 3.65 Å and in 2/3 at 3.74 Å. The real crystal's pattern can be another.", "It isn't an altermagnet, since an inversion takes one spin's atoms to the other's, which makes the two spins' bands the same at every k-point. Of the orders that were searched, the best altermagnet lies 12 meV per Am higher. That compares the best order of each sort on the structure and k-points of the search's rougher runs, and so leaves out what each gains by relaxing.", "The remaining notes are on the crystal's structure and ground state.", "In its magnetic order, a distortion strains the crystal by up to 0.4% and shifts atoms by up to 0.03 Å, which is averaged out in the structure that is given."]}}